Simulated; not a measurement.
{"formula": "SnS2O6F2", "space_group": "P2_1/c", "property": "orbital make-up of the electronic states", "method": {"name": "r²SCAN+rVV10, with Löwdin's projections of the states", "program": "our DFT code", "known_error": "In our tests on 61 crystals, our DFT code and VASP agreed within 0.05 eV on a centre and 1 point on a share nine times in ten, but another choice of orbitals often changes a share by 10 to 60% of itself, and typically moves a centre by 0.1 eV, or by 0.3 for an early metal's d and 0.7 for a metal's p."}, "notes": ["Our DFT code projects the states on free atoms' orbitals, made orthogonal by Löwdin's method, and our own script averages over energy, so counts and shares are approximate.", "A shell's centre is the mean energy of the middle 80% of its filled states, over all its element's atoms, and its marks are the means around their 10% and 90% points. Its count includes its share of the bonds, so a formally empty shell has one too.", "What a shell has below the lowest energy that is counted, as in the 2s bands of N, O and F, is left out, so its count can be short.", "Energies are from the valence-band top, and states are counted down to −12 eV, or −17 for Sn 5s. A shell may have gaps between its marks, so its centre is a mean and needn't be a level. Weight in a distant band can pull a mark far out, and the centre too.", "The shares of the highest filled and the lowest empty state are means over any states that are degenerate with them. Those within 0.3 eV can differ, since a flatter band nearby can outweigh that state.", "The rest of the states lies in shells that aren't named, such as most elements' outer s, or in no orbital, as between the atoms.", "These states are calculated without spin–orbit coupling, which would split Sn 5p.", "The remaining notes are on the crystal's structure and ground state.", "The gap in r²SCAN+rVV10 is typically 20 to 30% too narrow, by our tests."], "structure": {"cell": {"a": 5.161, "b": 9.409, "c": 13.729, "beta": 111.14}, "sites": [["Sn", "4e", 0.011, 0.1982, 0.1669], ["S", "4e", 0.1571, 0.1855, 0.9302], ["S", "4e", 0.4556, 0.0066, 0.6885], ["O", "4e", -0.026, 0.0654, 0.9005], ["O", "4e", 0.1113, 0.2052, 0.3512], ["O", "4e", 0.2022, 0.2435, 0.033], ["O", "4e", 0.2454, 0.0886, 0.7116], ["O", "4e", 0.3236, 0.584, 0.8259], ["O", "4e", 0.461, 0.1168, 0.2421], ["F", "4e", 0.2925, 0.5617, 0.0795], ["F", "4e", 0.4531, 0.1251, 0.9425]], "relaxed_in": "r²SCAN+rVV10", "starting_structure": "a measured one from the Crystallography Open Database"}, "values": {"filled_shells": {"Sn 5s": {"electrons_per_atom": 1.8, "centre_eV": -2.94, "lower_mark_eV": -8.8, "upper_mark_eV": -0.2}, "Sn 5p": {"electrons_per_atom": 0.9, "centre_eV": -4.94, "lower_mark_eV": -9.4, "upper_mark_eV": -0.5}, "S 3p": {"electrons_per_atom": 1.3, "centre_eV": -7.05, "lower_mark_eV": -9.4, "upper_mark_eV": -3.6}, "O 2p": {"electrons_per_atom": 4.8, "centre_eV": -3.72, "lower_mark_eV": -7.7, "upper_mark_eV": -1.4}, "F 2p": {"electrons_per_atom": 5.4, "centre_eV": -5.69, "lower_mark_eV": -9.6, "upper_mark_eV": -3.0}}, "shares_within_0.3_eV_of_the_valence_band_top_percent": {"O 2p": 48, "Sn 5s": 39, "Sn 5p": 8, "S 3p": 1, "F 2p": 1, "the rest": 4}, "shares_within_0.3_eV_of_the_conduction_band_bottom_percent": {"Sn 5p": 72, "O 2p": 4, "S 3p": 3, "F 2p": 2, "the rest": 19}, "shares_of_the_highest_filled_state_percent": {"O 2p": 46, "Sn 5s": 40, "Sn 5p": 9, "S 3p": 1, "the rest": 3}, "shares_of_the_lowest_empty_state_percent": {"Sn 5p": 72, "O 2p": 4, "S 3p": 3, "F 2p": 2, "the rest": 20}}, "ground_state": {"method": "r²SCAN+rVV10", "program": "our DFT code", "energy_above_hull_meV_per_atom": 47, "magnetic_order": "none"}, "notes_on_the_results": {"notes": ["The remaining notes are on the crystal's structure and ground state.", "Its volume ends 5% smaller than in the measured structure from which it began. The calculation leaves out thermal and zero-point expansion."]}, "run_times": {"this_property": ["Our DFT code, r²SCAN+rVV10 single point with density of states (44 atoms, 45 k-points, 330-point k-mesh for the density of states): 1.7 min on 16 vCPUs (AMD EPYC)."]}}